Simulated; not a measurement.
{"formula": "Ba2CaAl2P4", "space_group": "C2/m", "property": "point defect", "of": {"defect": "Ba on Ca's site"}, "method": {"name": "DD-RSH-CAM supercell at one k-point, with the atoms held where r²SCAN+rVV10 left them after a search in PBEsol, and corrected for its size", "program": "VASP 6.6.1, with our DFT code for the band gap and the permittivities, and pydefect 0.10.1 for the correction"}, "notes": ["Charges from +2 to −2 were calculated, in a supercell of 54 atoms whose images lie 10.7 Å apart. There, at one mean-value k-point, away from Γ, VASP relaxed 17 defect structures with PBEsol, and then, with r²SCAN+rVV10, the best at each charge that the defect held. A relaxation stops, often at its first step in the second functional, once it is predicted to gain under 4 meV more in the first or 8 meV in the second, and that gain is counted. One that runs out of steps may have up to 50 meV left. The size correction (after Kumagai and Oba) uses a static permittivity of 14.5 to 17.1 by axis.", "An electron that might trap itself beside it wasn't sought. Only the nearest neighbours are listed, so longer bonds may be left out."], "caution": "The crystal's structure or ground state is in some doubt; see the notes after the results.", "structure": {"cell": {"a": 15.568, "b": 4.015, "c": 7.581, "beta": 109.69}, "sites": [["Ba", "4i", 0.1233, 0, 0.5421], ["Ca", "2a", 0, 0, 0], ["Al", "4i", 0.329, 0, 0.0229], ["P", "4i", 0.2109, 0, 0.1747], ["P", "4i", 0.4723, 0, 0.2469]], "relaxed_in": "r²SCAN+rVV10", "starting_structure": "a calculated one from the Alexandria database"}, "values": {"host_band_gap_eV": 1.12, "stable_charges": [0], "transition_levels": []}, "ground_state": {"method": "r²SCAN+rVV10", "program": "our DFT code", "energy_above_hull_meV_per_atom": 6, "magnetic_order": "none"}, "notes_on_the_results": {"notes": ["VASP then ran DD-RSH-CAM on one of the defect's structures and on the perfect cell, with the atoms held. Those are the states that were stable in r²SCAN or might become so, and the hybrid hasn't tested any other charge. The valence-band top is the perfect cell's highest level, moved by r²SCAN's step from its k-point to the true top, and the gap of 1.1 eV is DD-RSH-CAM's by our DFT code. DD-RSH-CAM's share of exact exchange falls from 100% at short range to 12% at long range, which is the inverse of the crystal's electronic permittivity, and is half way between at 0.4 Å.", "The defect is neutral at every Fermi level, with no level found in the gap. No positive state was found to be stable in the gap. No negative state was found to be stable in the gap.", "Counting from the valence-band top, the study from r²SCAN+rVV10's energies, in HSE06's gap of 1.0 eV, has no level in the gap.", "At a charge of 0, it has 6 P at 3.04 to 3.17 Å and 4 Al at 3.47 Å, where Ca had 6 P at 2.87 to 3.10 Å and 4 Al at 3.38 Å.", "The remaining notes are on the crystal's structure and ground state.", "At its size, the gap in r²SCAN+rVV10 is typically 20 to 40% too narrow, by our tests, and can be under half the real one."], "on_the_method": {"known_error": "This sort of defect wasn't checked systematically, but donors' levels deeper than 0.1 eV were 0.4 eV from measured ones on average, and anion vacancies' 0.2 eV."}}, "run_times": {"this_property": ["Our DFT code, r²SCAN DFPT permittivity and Born charges with their ground state (9 atoms, 200 k-points, 945-point k-mesh for the density and further k-points of its own for the field's response): 68 s on 16 vCPUs (AMD EPYC).", "Our DFT code, RPA@r²SCAN dielectric matrix at one q-point with its ground state (9 atoms, 3 k-points, 931 empty bands, 150 eV screening cutoff): 13 s on 16 vCPUs (AMD EPYC).", "Our DFT code, DD-RSH-CAM single point (9 atoms, 80 k-points): 86 s on 16 vCPUs (AMD EPYC).", "Our DFT code, DD-RSH-CAM's screened stand-in single point with band energies (9 atoms, 80 k-points, bands at 3 k-points): 2.2 min on 16 vCPUs (AMD EPYC).", "Our DFT code, r²SCAN single point, 2 runs (9 atoms): 9 s (48 k-points) and 17 s (200 k-points) on 4 vCPUs (AMD EPYC).", "Our DFT code, r²SCAN single point with band energies (9 atoms, 108 k-points, bands at 179 k-points): 9 s on 16 vCPUs (AMD EPYC).", "Our DFT code, r²SCAN single point with band energies, 2 runs (9 atoms, 108 k-points): 12 s (bands at 37 k-points) and 20 s (bands at 32 k-points) on 4 vCPUs (AMD EPYC).", "Our DFT code, HSE06 single point with band energies (9 atoms, 80 k-points, bands at 3 k-points): 2.0 min on 16 vCPUs (AMD EPYC).", "Our DFT code, r²SCAN single point with band energies (9 atoms, 96 k-points, bands at 4 k-points): 12 s on 4 vCPUs (AMD EPYC).", "Our DFT code, r²SCAN DFPT Γ-point phonons, permittivity and Born charges with their ground state (9 atoms, 200 k-points, 945-point k-mesh for the density and further k-points of its own for the field's response): 1.7 min on 16 vCPUs (AMD EPYC).", "pydefect, finite-size charge corrections, 14 runs: 2 to 3 s each on 4 vCPUs (Intel Xeon), summing to 30 s.", "Its runs, timed or not, include those on the perfect crystal, and the semilocal search for the defect's structures."]}}